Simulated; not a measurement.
{"formula": "Sr2Bi2O2Se3", "space_group": "C2/m", "property": "point defect", "of": {"defect": "Se on O's site"}, "method": {"name": "DD-RSH-CAM supercell at one k-point, with the atoms held where r²SCAN left them after a search in PBEsol, and corrected for its size", "program": "VASP 6.6.1, with our DFT code for the band gap and the permittivities, and pydefect 0.10.1 for the correction", "known_error": "This sort of defect wasn't checked systematically, but donors' levels deeper than 0.1 eV were 0.4 eV from measured ones on average, and anion vacancies' 0.2 eV."}, "notes": ["Charges from +2 to −2 were calculated, in a supercell of 54 atoms whose images lie 10.2 Å apart. There, at one mean-value k-point, away from Γ, VASP relaxed 17 defect structures with PBEsol, and then, with r²SCAN, the best at each charge that the defect held. A relaxation stops, often at its first step in the second functional, once it is predicted to gain under 4 meV more in the first or 8 meV in the second, and that gain is counted. One that runs out of steps may have up to 50 meV left. The size correction (after Kumagai and Oba) uses a static permittivity of 12 to 83 by axis.", "VASP then ran DD-RSH-CAM on four of the defect's structures and on the perfect cell, with the atoms held. Those are the states that were stable in r²SCAN or might become so, and the hybrid hasn't tested any other charge. The valence-band top is the perfect cell's highest level, moved by r²SCAN's step from its k-point to the true top, and the gap of 1.8 eV is DD-RSH-CAM's by our DFT code. These values leave out spin–orbit coupling, which narrows the ground state's gap by 0.45 eV. DD-RSH-CAM's share of exact exchange falls from 100% at short range to 12% at long range, which is the inverse of the crystal's electronic permittivity, and is half way between at 0.4 Å.", "An electron that might trap itself beside it wasn't sought. Only the nearest neighbours are listed, so longer bonds may be left out.", "In our tests on nine oxides of Zn, Cd or main-group metals, DD-RSH-CAM's gap was always wider than the measured one, by 0.7 eV on average. So this gap may be too wide, and levels may lie nearer one edge or both than is given.", "The remaining notes are on the crystal's structure and ground state.", "Without spin–orbit coupling, the gap in r²SCAN of a compound of Pb, Bi or Po can be far wider than the real one, as it is in PbTe and Bi₂Te₃.", "With spin–orbit coupling a gap in r²SCAN is usually too narrow, so it needn't be nearer the real one than the gap without."], "structure": {"cell": {"a": 13.566, "b": 4.101, "c": 9.581, "beta": 123.17}, "sites": [["Sr", "4i", 0.1069, 0, 0.3977], ["Bi", "4i", 0.3086, 0, 0.8624], ["O", "4i", 0.3126, 0, 0.6479], ["Se", "2a", 0, 0, 0], ["Se", "4i", 0.3714, 0, 0.2858]], "relaxed_in": "r²SCAN", "starting_structure": "a measured one from the Crystallography Open Database"}, "values": {"host_band_gap_eV": 1.8}, "ground_state": {"method": "r²SCAN", "program": "our DFT code", "energy_above_hull_meV_per_atom": 0, "magnetic_order": "none"}, "notes_on_the_results": {"notes": ["As the Fermi level rises through the gap, the defect's charge seems to go from 0 to −2. (0/−2) isn't settled: at a charge of −1, its hole might trap itself in so polar a crystal, and no distortion that would trap it was calculated. Whatever that state's energy, the charges 0 and −2 cross 1.66 eV above the valence-band top and 0.15 eV below the conduction-band bottom. The charge of 0 may not be stable at all, since the state at a charge of −1 may lie lower. No positive state was found to be stable in the gap (though the crossing (+1/0) lies only 0.07 eV inside the valence band).", "Counting from the valence-band top, the study from r²SCAN's energies, in HSE06's gap of 1.7 eV, has (+1/0) at 0.05 eV; (0/−2) unsettled at 1.49 eV. That puts (+1/0) 1.64 eV below HSE06's conduction-band bottom. That study's energy at a charge of +1 isn't plain r²SCAN's, whose self-interaction tends to spread a carrier. The trapped hole's energy is taken from its orbital, as calculated in the same structure without that carrier.", "At a charge of 0, it has 1 Bi at 2.55 Å and 3 Sr at 2.82 to 2.86 Å, where O had 1 Bi at 2.08 Å and 3 Sr at 2.48 Å. At a charge of −2, it has 1 Bi at 2.67 Å and 3 Sr at 2.89 to 2.93 Å, where O had 1 Bi at 2.08 Å and 3 Sr at 2.48 Å, and lies 0.4 Å off the site, and one Bi atom has moved 0.9 Å away from the defect's site.", "The remaining notes are on the crystal's structure and ground state.", "The crystal's relaxation began in space group P2_1/c with 18 atoms in the primitive cell, and ended within 0.03 Å of the higher symmetry of space group C2/m."]}, "run_times": {"this_property": ["Our DFT code, r²SCAN DFPT permittivity and Born charges with their ground state (9 atoms, 81 k-points, 375-point k-mesh for the density and further k-points of its own for the field's response): 2.3 min on 16 vCPUs (AMD EPYC).", "Our DFT code, RPA@r²SCAN dielectric matrix at one q-point with its ground state (9 atoms, 3 k-points, 931 empty bands, 150 eV screening cutoff): 18 s on 16 vCPUs (AMD EPYC).", "Our DFT code, DD-RSH-CAM single point (9 atoms, 81 k-points): 2.2 min on 16 vCPUs (AMD EPYC).", "Our DFT code, DD-RSH-CAM's screened stand-in single point with band energies (9 atoms, 81 k-points, bands at 5 k-points): 2.6 min on 16 vCPUs (AMD EPYC).", "Our DFT code, r²SCAN single point (9 atoms, 48 k-points): 8 s on 4 vCPUs (AMD EPYC).", "Our DFT code, HSE06 single point with band energies (9 atoms, 81 k-points, bands at 5 k-points): 2.6 min on 16 vCPUs (AMD EPYC).", "Our DFT code, r²SCAN single point with band energies (9 atoms, 108 k-points, bands at 4 k-points): 24 s on 4 vCPUs (AMD EPYC).", "Our DFT code, r²SCAN DFPT Γ-point phonons, permittivity and Born charges with their ground state (9 atoms, 81 k-points, 375-point k-mesh for the density and further k-points of its own for the field's response): 1.9 min on 16 vCPUs (AMD EPYC).", "pydefect, finite-size charge corrections, 24 runs: 2 to 12 s each on 4 vCPUs (AMD EPYC), summing to 85 s.", "Its runs, timed or not, include those on the perfect crystal, and the semilocal search for the defect's structures."]}}